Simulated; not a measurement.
{"formula": "SrYAu", "space_group": "P4/nmm", "property": "electric field gradients and quadrupole couplings", "method": {"name": "r²SCAN", "program": "dft", "known_error": "These runs use the DFT code's usual PAW data, as the ground state did."}, "notes": ["The gradients are for atoms at rest. Vzz is the tensor's principal value of largest size. A coupling is the size of eQVzz/h, for the isotope's tabulated quadrupole moment Q (Stone, IAEA, INDC(NDS)-0833, 2021).", "Spin–orbit coupling is left out, which can move the gradients at and beside Au. In our tests it moved some heavy elements' by next to nothing, and Bi's in Bi₂Se₃ by over half.", "The gradients are those of the magnetic state, whose order, uneven filling of the orbitals or slight distortion can give a site a gradient or an asymmetry that the structure's symmetry forbids. Where it makes a site's atoms differ, the largest is given. An NQR line leaves out the hyperfine field of that order, which would split it."], "caution": "Some of these results are doubtful; see the notes after them.", "structure": {"origin_choice": 2, "cell": {"a": 5.031, "c": 7.641}, "sites": [["Sr", "2c", 0.25, 0.25, 0.3789], ["Y", "2a", 0.75, 0.25, 0], ["Au", "2c", 0.25, 0.25, 0.8019]], "relaxed_in": "r²SCAN", "starting_structure": "a calculated one from the Alexandria database"}, "values": {"sites": {"Sr": {"Vzz_1e21_V_per_m2": -3.15, "asymmetry": 0.0, "isotope": "87Sr", "quadrupole_coupling_size_MHz": 23.2, "highest_NQR_line_MHz": 3.87}, "Y": {"Vzz_1e21_V_per_m2": 2.31, "asymmetry": 0.0}, "Au": {"Vzz_1e21_V_per_m2": -11.6, "asymmetry": 0.0, "Vzz_axis": "along c (towards a neighbouring Sr)", "isotope": "197Au", "quadrupole_coupling_size_MHz": 154, "highest_NQR_line_MHz": 76.8}}}, "ground_state": {"method": "r²SCAN", "program": "dft", "energy_above_hull_meV_per_atom": 69, "magnetic_order": "ferromagnetic", "kind_of_order_is_decided_in_this_method": false}, "notes_on_the_results": {"notes": ["By Löwdin's projections in the DFT code, Au's d orbitals hold 9.57 electrons, and dxy + dx²−y² − (dxz + dyz)/2 − dz² is −0.02, with z along the axis of Vzz. These counts move charge from anions to cations, so they compare only between sites with like neighbours, and to about 0.03 electron. A positive imbalance makes Vzz more positive, but uneven p orbitals, which aren't counted, often outweigh it.", "The gradient at Au is less sure than the known error says. Those of linear gold(I) were 11 to 38% too small, and those of square-planar gold(III) up to 1.9 mm/s off, most of all where the measured one is near zero.", "At Sr and Y, a coarser mesh of k-points may change the gradient by up to a quarter, or by 0.04 × 10²¹ V/m² where it is small.", "The remaining notes are on the crystal's structure and ground state.", "The magnetic order is undecided, since the lowest states are too close to rank with confidence. DFT often gives a metal weak moments that the real one lacks, so this one's may not be real."]}, "run_times": {"this_property": ["r²SCAN single point with electric field gradients (6 atoms, 2,016 k-points, spin-polarised): 2.8 min on 4 vCPUs (Intel Xeon).", "r²SCAN single point with electric field gradients on a coarser k-mesh as a check (6 atoms, 972 k-points, spin-polarised): 93 s on 4 vCPUs (Intel Xeon).", "r²SCAN single point (6 atoms, 490 k-points, spin-polarised): 71 s on 4 vCPUs (AMD EPYC).", "Together these used 22 vCPU-minutes."]}}